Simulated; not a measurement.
{"material": "amorphous Dy₂Si₂O₇ on GaN", "family": "amorphous insulators on GaN and silicon carbide", "design": {"channel": "GaN", "host": "Dy", "guest": "Si", "share": 0.5, "nitrogen": 0}, "what": "one cell of amorphous Dy₂Si₂O₇", "formula": "Dy20O70Si20", "method": "Quenched from the melt with the learned potential PET-MAD, which also gave the vibrations, and relaxed with its cell in r²SCAN (our DFT code). The gap with vibrations is from one snapshot, so its difference from the gap at rest is noisy. A gap is at Γ. It passes over one filled level for every 20 anions, and up to as many empty ones that are spread over fewer than ten atoms. The optical permittivity is from r²SCAN in VASP.", "check_against_measurements": {"summary": "Barriers for holes were compared with 18 photoemission values from three groups, mostly of simple oxides on GaN. A change of insulator within one group's values was 0.63 eV off, against 1.03 eV for predicting no change, but among the metal oxides alone it was hardly better than predicting no change. Barriers for electrons failed the same check (1.6 eV off, no better than no change), and oxynitrides, the interface's own dipole and the other properties are unchecked.", "properties": {"barrier for holes": {"bar": "missed, with an error in a change of 0.63 eV, where 0.5 was allowed and predicting no change gives 1.03", "least_change_taken_as_resolved": "0.65 eV"}}, "failed": {"barrier for electrons": "an error in a change of 1.63 eV, against a bar of 0.50 and 1.60 for predicting no change"}}, "known_limit": "Against 12 measured cases on GaN and SiC, ten of this method's conduction edges were within about 0.8 eV, as often high as low. MgO's was about 3 eV too low, and that of an oxide of Al and Ti 1.5 eV too high. So a change in the barrier for electrons between insulators was no better than predicting none. Where our DFT code holds a lanthanide's 4f shell in the core, it uses pslibrary's PAW files with an added f projector. That projector was set by agreement with VASP, so a repeat in VASP isn't wholly independent.", "caveats": ["The learned potential treated Dy as Y. DFT has Dy with its 4f shell in the core, so the edges leave out any 4f levels.", "By our own rule, a cell is partly crystallised if its cations' strongest Bragg peak is over half a perfect crystal's. Glassy ones have 0.15 to 0.4 of it, and some lie between.", "The hybrid's gaps of these glasses can miss those of real films by about 2 eV either way. Silica's is 9.9 eV against a measured 8.9 (Afanas'ev and Stesmans, 2000), and MgO's barriers on GaN are 2.3 eV for holes and 0.1 for electrons, against a measured 1.2 and 2.8 (Supardan and colleagues, 2019)."], "quench_ps": 13.8, "partly_crystallised": false, "density_g_cm3": 5.201, "optical_permittivity_zz": 2.893, "gap_ev": {"r2scan": 4.925, "hse06": 6.016, "dielectric_dependent_pbe0": 7.696, "dielectric_dependent_pbe0_with_vibrations": 7.379}, "cations": {"Dy": {"anions_around": 6.65, "median_bond_angstrom": 2.313}, "Si": {"anions_around": 4.0, "median_bond_angstrom": 1.629}}, "largest_force_left_ev_angstrom": 0.06, "structure_from_learned_potential": {"lattice_angstrom": [[11.696, 0.0, 0.0], [0.0, 11.696, 0.0], [0.0, 0.0, 11.696]], "sites_fractional": [["Dy", 0.872, 0.7682, 0.3624], ["O", 0.72, 0.132, 0.7711], ["O", 0.4866, 0.5393, 0.6745], ["Si", 0.6267, 0.3127, 0.5382], ["O", 0.2928, 0.2389, 0.2583], ["Si", 0.7591, 0.3115, 0.3156], ["O", 0.0745, 0.4448, 0.4602], ["O", 0.0615, 0.9272, 0.6399], ["Si", 0.9875, 0.3442, 0.4202], ["O", 0.9328, 0.2844, 0.5346], ["O", 0.2803, 0.3954, 0.0602], ["O", 0.6125, 0.5811, 0.2341], ["O", 0.1518, 0.7296, 0.229], ["Si", 0.0664, 0.2339, 0.8495], ["O", 0.4234, 0.0502, 0.2075], ["Dy", 0.8617, 0.389, 0.6896], ["O", 0.2986, 0.9068, 0.0757], ["Si", 0.2794, 0.2467, 0.6895], ["O", 0.3005, 0.1627, 0.0491], ["O", 0.2794, 0.8626, 0.6252], ["Si", 0.3703, 0.9184, 0.1949], ["O", 0.3715, 0.1493, 0.6751], ["O", 0.282, 0.8961, 0.3028], ["Si", 0.5759, 0.7927, 0.7624], ["O", 0.0744, 0.2609, 0.3483], ["Dy", 0.4546, 0.6669, 0.282], ["O", 0.835, 0.6256, 0.2373], ["Dy", 0.6533, 0.1293, 0.1495], ["O", 0.0173, 0.689, 0.7501], ["Si", 0.3153, 0.862, 0.7632], ["O", 0.4893, 0.3388, 0.544], ["O", 0.492, 0.2427, 0.1282], ["Si", 0.3747, 0.176, 0.1678], ["Dy", 0.5655, 0.4281, 0.1307], ["Si", 0.4197, 0.433, 0.6183], ["O", 0.5066, 0.4394, 0.9534], ["Dy", 0.7214, 0.0325, 0.4386], ["Dy", 0.048, 0.6158, 0.5516], ["O", 0.3554, 0.3644, 0.7239], ["O", 0.1384, 0.8185, 0.4564], ["O", 0.4706, 0.8279, 0.2046], ["O", 0.0011, 0.6469, 0.3832], ["Dy", 0.6196, 0.5041, 0.8222], ["O", 0.9103, 0.7799, 0.558], ["O", 0.7358, 0.157, 0.9862], ["Si", 0.9231, 0.9019, 0.6228], ["Dy", 0.2408, 0.3574, 0.4068], ["O", 0.2106, 0.2421, 0.8165], ["O", 0.7118, 0.3271, 0.186], ["O", 0.6375, 0.6963, 0.837], ["Dy", 0.7606, 0.983, 0.8828], ["Dy", 0.0217, 0.5781, 0.2178], ["O", 0.2959, 0.6835, 0.3955], ["Dy", 0.1291, 0.2961, 0.1415], ["O", 0.5681, 0.9549, 0.5427], ["O", 0.6798, 0.3804, 0.6466], ["Dy", 0.8721, 0.4397, 0.9734], ["O", 0.1883, 0.4637, 0.2439], ["O", 0.0775, 0.1872, 0.9806], ["O", 0.996, 0.7076, 0.071], ["O", 0.4334, 0.7821, 0.7467], ["Si", 0.722, 0.6256, 0.1607], ["Si", 0.3011, 0.4889, 0.1622], ["O", 0.3228, 0.6197, 0.1233], ["O", 0.8436, 0.8915, 0.0426], ["O", 0.1594, 0.6007, 0.9115], ["O", 0.6375, 0.7628, 0.6373], ["O", 0.9976, 0.4198, 0.1063], ["Si", 0.2121, 0.7807, 0.3402], ["Dy", 0.3844, 0.3053, 0.9265], ["O", 0.3313, 0.4846, 0.5252], ["O", 0.1947, 0.2675, 0.584], ["O", 0.7247, 0.5381, 0.0522], ["O", 0.4126, 0.4651, 0.2427], ["O", 0.7577, 0.1725, 0.3209], ["Si", 0.6008, 0.8222, 0.5136], ["O", 0.6391, 0.1745, 0.5454], ["Dy", 0.1935, 0.7364, 0.0399], ["Dy", 0.8327, 0.6856, 0.721], ["O", 0.9898, 0.3492, 0.8389], ["Dy", 0.5411, 0.0835, 0.6913], ["O", 0.2101, 0.6287, 0.6756], ["Dy", 0.3648, 0.6692, 0.5753], ["O", 0.8825, 0.0088, 0.541], ["O", 0.6411, 0.9637, 0.0356], ["O", 0.0232, 0.1414, 0.7574], ["O", 0.7306, 0.345, 0.8732], ["Si", 0.7196, 0.8908, 0.1217], ["O", 0.8125, 0.5324, 0.8196], ["O", 0.6923, 0.7576, 0.1314], ["Si", 0.1458, 0.6668, 0.794], ["O", 0.8887, 0.5455, 0.6054], ["O", 0.6012, 0.9245, 0.7931], ["O", 0.505, 0.7381, 0.462], ["O", 0.7192, 0.9673, 0.2377], ["Si", 0.1711, 0.9166, 0.5505], ["O", 0.2161, 0.7911, 0.8328], ["O", 0.0713, 0.9078, 0.029], ["Dy", 0.2024, 0.0251, 0.9635], ["O", 0.6725, 0.3587, 0.4145], ["O", 0.3273, 0.9796, 0.8268], ["Dy", 0.0446, 0.1347, 0.573], ["O", 0.8812, 0.3767, 0.3349], ["O", 0.8562, 0.8888, 0.7434], ["O", 0.7105, 0.8363, 0.4327], ["Si", 0.9686, 0.843, 0.0982], ["O", 0.949, 0.8679, 0.2316], ["O", 0.5394, 0.2106, 0.8607], ["Si", 0.6786, 0.2175, 0.8736], ["O", 0.1855, 0.0401, 0.5011]]}, "structure_after_r2scan": {"lattice_angstrom": [[11.666, -0.044, 0.04], [-0.044, 11.971, -0.112], [0.04, -0.112, 11.275]], "sites_fractional": [["Dy", 0.8799, 0.7652, 0.3631], ["O", 0.7095, 0.1323, 0.7523], ["O", 0.5, 0.5307, 0.6898], ["Si", 0.6203, 0.3005, 0.5082], ["O", 0.2945, 0.2437, 0.2688], ["Si", 0.7672, 0.3061, 0.2983], ["O", 0.0736, 0.4445, 0.4735], ["O", 0.064, 0.9235, 0.6475], ["Si", 0.9883, 0.3456, 0.4268], ["O", 0.9399, 0.2792, 0.5419], ["O", 0.2771, 0.3978, 0.062], ["O", 0.6086, 0.5913, 0.2418], ["O", 0.1496, 0.7317, 0.2307], ["Si", 0.0621, 0.2294, 0.8552], ["O", 0.4197, 0.0515, 0.2206], ["Dy", 0.8538, 0.3924, 0.6915], ["O", 0.2963, 0.9153, 0.0801], ["Si", 0.277, 0.2501, 0.6904], ["O", 0.3075, 0.1644, 0.053], ["O", 0.2844, 0.8616, 0.6226], ["Si", 0.3751, 0.9211, 0.1982], ["O", 0.3642, 0.1508, 0.6781], ["O", 0.2963, 0.8801, 0.3123], ["Si", 0.5791, 0.7977, 0.7647], ["O", 0.073, 0.2708, 0.3421], ["Dy", 0.4498, 0.6792, 0.2756], ["O", 0.8336, 0.6291, 0.2276], ["Dy", 0.6551, 0.1275, 0.1397], ["O", 0.0211, 0.6901, 0.7593], ["Si", 0.3195, 0.8627, 0.7646], ["O", 0.4883, 0.336, 0.5394], ["O", 0.4985, 0.2389, 0.1466], ["Si", 0.3767, 0.1757, 0.1794], ["Dy", 0.5658, 0.422, 0.1611], ["Si", 0.4301, 0.4306, 0.6253], ["O", 0.5061, 0.4324, 0.98], ["Dy", 0.727, 0.0274, 0.4277], ["Dy", 0.047, 0.6156, 0.5541], ["O", 0.3591, 0.3621, 0.7287], ["O", 0.1333, 0.8151, 0.459], ["O", 0.478, 0.835, 0.1913], ["O", 0.0007, 0.6369, 0.3779], ["Dy", 0.6192, 0.522, 0.8608], ["O", 0.9139, 0.7743, 0.5614], ["O", 0.74, 0.1668, 0.9727], ["Si", 0.9265, 0.8964, 0.6245], ["Dy", 0.2434, 0.3702, 0.4095], ["O", 0.2039, 0.2524, 0.8198], ["O", 0.7375, 0.3297, 0.1594], ["O", 0.6411, 0.7096, 0.8475], ["Dy", 0.7604, 0.992, 0.8714], ["Dy", 0.0203, 0.5825, 0.2008], ["O", 0.2924, 0.6764, 0.4025], ["Dy", 0.1268, 0.3009, 0.1466], ["O", 0.572, 0.9507, 0.5353], ["O", 0.6995, 0.3643, 0.6001], ["Dy", 0.8488, 0.4077, 0.9907], ["O", 0.1822, 0.4724, 0.2459], ["O", 0.0777, 0.1861, 0.9904], ["O", 0.9977, 0.7216, 0.0638], ["O", 0.4358, 0.7811, 0.7516], ["Si", 0.715, 0.6314, 0.1584], ["Si", 0.2978, 0.4948, 0.1636], ["O", 0.3214, 0.6226, 0.1239], ["O", 0.8416, 0.8963, 0.0371], ["O", 0.171, 0.608, 0.9188], ["O", 0.6374, 0.7618, 0.6357], ["O", 0.9912, 0.4175, 0.107], ["Si", 0.2141, 0.7739, 0.3465], ["Dy", 0.3847, 0.3043, 0.9313], ["O", 0.3415, 0.486, 0.5338], ["O", 0.1953, 0.2677, 0.5793], ["O", 0.7079, 0.5377, 0.0511], ["O", 0.4045, 0.4718, 0.2536], ["O", 0.7708, 0.171, 0.3039], ["Si", 0.6043, 0.8207, 0.5085], ["O", 0.6225, 0.1651, 0.5149], ["Dy", 0.1969, 0.7485, 0.0434], ["Dy", 0.838, 0.6817, 0.7394], ["O", 0.9723, 0.3316, 0.8466], ["Dy", 0.532, 0.0799, 0.679], ["O", 0.2128, 0.6317, 0.675], ["Dy", 0.3744, 0.6629, 0.5812], ["O", 0.8869, 0.9987, 0.538], ["O", 0.6421, 0.9676, 0.0267], ["O", 0.0304, 0.1302, 0.7626], ["O", 0.7118, 0.3461, 0.8498], ["Si", 0.7158, 0.8915, 0.115], ["O", 0.8112, 0.5282, 0.8382], ["O", 0.6909, 0.7598, 0.1227], ["Si", 0.151, 0.6705, 0.7986], ["O", 0.8871, 0.55, 0.615], ["O", 0.6, 0.9291, 0.7873], ["O", 0.504, 0.7407, 0.4575], ["O", 0.7115, 0.9694, 0.2344], ["Si", 0.1723, 0.914, 0.5531], ["O", 0.2183, 0.7955, 0.8352], ["O", 0.0716, 0.9182, 0.0294], ["Dy", 0.2034, 0.0306, 0.9638], ["O", 0.6479, 0.342, 0.3698], ["O", 0.3334, 0.9801, 0.827], ["Dy", 0.0461, 0.1304, 0.5718], ["O", 0.8753, 0.3778, 0.3478], ["O", 0.8571, 0.8853, 0.7483], ["O", 0.7149, 0.8319, 0.4249], ["Si", 0.9672, 0.8524, 0.0947], ["O", 0.9456, 0.8751, 0.2339], ["O", 0.5326, 0.2021, 0.863], ["Si", 0.6703, 0.2181, 0.859], ["O", 0.1857, 0.033, 0.4991]]}, "run_times": ["r²SCAN and HSE06 on the channel's crystal in our DFT code (4 atoms): 11 s on 16 vCPUs (Intel Xeon).", "melt, quench and vibrations of the glass with PET-MAD, 6 runs (110 atoms): 1,764 to 3,794 s each on 4 vCPUs (AMD EPYC).", "r²SCAN relaxation of the glass in our DFT code, 6 runs (110 atoms): 126 to 556 s each on 16 vCPUs (AMD EPYC, Intel Xeon).", "levels of the glass in our DFT code, once with HSE06 and twice with dielectric-dependent PBE0, 6 runs (110 atoms): 210 to 660 s each on 16 vCPUs (AMD EPYC, Intel Xeon).", "melt and quench of the insulator on the channel with PET-MAD, 10 runs (287 atoms): 1,273 to 1,642 s each on 16 vCPUs (AMD EPYC, Intel Xeon).", "r²SCAN relaxation of the stack in our DFT code, 10 runs (377 atoms): 651 to 1,443 s each on 16 vCPUs (Intel Xeon)."]}